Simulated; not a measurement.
{"formula": "Ca3Cu2Zn2As4", "space_group": "P-3m1", "property": "point defect", "of": {"defect": "As vacancy", "site": ["As", "2d", "1/3", "2/3", 0.3876]}, "method": {"name": "HSE06 supercell at one k-point, with the atoms held where r²SCAN left them after a search in PBEsol, and corrected for its size", "program": "VASP 6.6.1, with our DFT code for the band gap and the permittivities, and pydefect 0.10.1 for the correction", "known_error": "Seven anion vacancies' levels were 0.5 eV from measured ones on average."}, "caution": "Some of these results are doubtful; see the notes after them.", "structure": {"cell": {"a": 4.155, "c": 14.911}, "sites": [["Ca", "1a", 0, 0, 0], ["Ca", "2c", 0, 0, 0.2661], ["Cu", "2d", "1/3", "2/3", 0.1347], ["Zn", "2d", "1/3", "2/3", 0.5616], ["As", "2d", "1/3", "2/3", 0.3876], ["As", "2d", "1/3", "2/3", 0.8669]], "relaxed_in": "r²SCAN", "starting_structure": "a calculated one from the Open Quantum Materials Database"}, "values": {"host_band_gap_eV": 0.67, "further_charges_may_be_stable": true}, "ground_state": {"method": "r²SCAN", "program": "our DFT code", "energy_above_hull_meV_per_atom": 0, "magnetic_order": "none"}, "notes_on_the_results": {"notes": ["Charges from +3 to −1 were calculated, in a supercell of 77 atoms whose images lie 11.0 Å apart. There, at one mean-value k-point, away from Γ, VASP relaxed 13 defect structures with PBEsol, and then, with r²SCAN, the best at each charge that the defect held. A relaxation stops, often at its first step in the second functional, once it is predicted to gain under 4 meV more in the first or 8 meV in the second, and that gain is counted. One that runs out of steps may have up to 50 meV left. The size correction (after Kumagai and Oba) uses a static permittivity of 17 to 21 by axis, from our DFT code's perturbation theory with r²SCAN. That functional gives this crystal a direct gap of only 0.21 eV, so the permittivity is a rough one, from a coarse k-mesh that avoids the points of high symmetry. Of two sites it is on the one that is lowest at a charge of +3, by 1.42 eV in PBEsol. Its other charges were started only there, and on another site its levels may differ.", "VASP then ran HSE06 on three of the defect's structures and on the perfect cell, with the atoms held. Those are the states that were stable in r²SCAN or might become so, and the hybrid hasn't tested any other charge. The valence-band top is the perfect cell's highest level, moved by r²SCAN's step from its k-point to the true top, and the gap of 0.7 eV is HSE06's by our DFT code.", "As the Fermi level rises through the gap, the defect's charge seems to go from +1 to 0, then −1. (+1/0) lies 0.35 eV above the valence-band top and 0.32 eV below the conduction-band bottom. (0/−1) lies 0.45 eV above the valence-band top and 0.21 eV below the conduction-band bottom.", "Counting from the valence-band top, the study from r²SCAN's energies, in the same gap, has (+1/0) at 0.21 eV; (0/−1) at 0.40 eV.", "At a charge of +1, its 4 nearest Zn (at first 2.52 to 2.59 Å away) move by up to 0.5 Å inwards, and its 3 nearest Ca (at first 3.01 Å away) move about 0.05 Å outwards. At a charge of 0, with one unpaired electron, its 4 nearest Zn (at first 2.52 to 2.59 Å away) move by 0.1 to 0.5 Å inwards, and its 3 nearest Ca (at first 3.01 Å away) move by under 0.05 Å on average. At a charge of −1, its 4 nearest Zn (at first 2.52 to 2.59 Å away) move by 0.1 to 0.6 Å inwards, and its 3 nearest Ca (at first 3.01 Å away) move by under 0.05 Å on average.", "Not every starting structure settled in the search for a distortion that traps an electron at a charge of +1, so a lower state at a charge of 0 may have been missed.", "The study in r²SCAN has these doubts, which the hybrid hasn't tested. A separate search, for the crystal's doping limits, found this defect lower, with a formation energy at the valence-band top of 2.82 eV at a charge of −2 and 3.10 eV at −3, though perhaps on another site. So a stable charge or a level may be missing or wrong here.", "The charge 0 is stable by only 0.05 eV, which is within this method's error, so it may not be stable at all.", "The remaining notes are on the crystal's structure and ground state.", "In r²SCAN, a gap as narrow as this crystal's is often half the real one, or less."]}, "run_times": {"this_property": ["Our DFT code, r²SCAN single point (11 atoms, 72 k-points): 8 s on 4 vCPUs (AMD EPYC).", "Our DFT code, HSE06 single point with band energies, 3 runs (11 atoms, 98 k-points): from 69 s (bands at 1 k-point) to 2.2 min (bands at 4 k-points) on 16 vCPUs (AMD EPYC), summing to 4.7 min.", "Our DFT code, r²SCAN single point with band energies (11 atoms, 98 k-points, bands at 4 k-points): 7 s on 4 vCPUs (AMD EPYC).", "Our DFT code, r²SCAN DFPT permittivity and Born charges with their ground state (11 atoms, 54 k-points): 3.0 min on 16 vCPUs (AMD EPYC).", "Our DFT code, r²SCAN DFPT Γ-point phonons with their ground state (11 atoms, 54 k-points): 8.1 min on 16 vCPUs (AMD EPYC).", "pydefect, finite-size charge corrections, 14 runs: 2 to 3 s each on 4 vCPUs, summing to 31 s.", "Its runs, timed or not, include those on the perfect crystal, and the semilocal search for the defect's structures."]}}